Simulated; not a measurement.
{"formula": "AgInSbSe4", "space_group": "Imma", "property": "phonon spectrum", "method": {"name": "harmonic phonons by finite displacements in r²SCAN+rVV10", "program": "The DFT code for the forces and phonopy 4.13 for the interpolation, with our own scripts for the force constants and sums", "known_error": "In our tests on crystals that r²SCAN makes metals without moments, the entropy at 298 K was typically 2% from the measured one and at worst 13% too low (13 crystals), the highest optical frequency at Γ, without any longitudinal shift, typically 4% and at worst 14% (14), and the zone's boundary wasn't tested."}, "notes": ["The force constants are from frozen waves at 5 distinct wavevectors, on a superlattice that is at least 15 Å across. The softest waves were calculated again with more k-points.", "The electrons are smeared by 0.15 eV, which weakens any anomaly that comes from the Fermi surface.", "The sums over the modes are given whether or not the crystal survives to each temperature, and leave out anharmonicity, thermal expansion and the electrons' part.", "The k-points can move a metal's low modes far: in our tests a denser mesh raised one by half in one metal, and made a large imaginary one real in another.", "An instability that the Fermi surface causes between the calculated wavevectors could be missed, as could a weak one to a uniform strain.", "The Debye temperature is that of a Debye spectrum with the same mean frequency, and can lie far from the usual one, which rests on the sound waves.", "The dispersion's lines are in the reciprocal axes of the conventional cell, and run from Γ up to the wave that doubles the primitive cell. A point with * is interpolated, which is least sure for the lowest branches, and can make a real mode imaginary.", "Wavevectors q are in the reciprocal axes of the conventional cell.", "The values leave out spin–orbit coupling."], "values": {"has_imaginary_modes": false, "highest_frequency_cm-1": 227, "optical_frequencies_at_gamma_cm-1": [34, 40, 40, 46, 50, 55, 63, 65, 66, 68, 72, 95, 98, 100, 109, 117, 117, 118, 121, 122, 125, 129, 133, 144, 147, 148, 150, 154, 165, 169, 169, 184, 184, 187, 199, 209, 213, 215, 222], "frequencies_at_zone_boundary_cm-1": {"q = (1/2, 0, 1/2)": [20, 23, 34, 36, 39, 51, 54, 57, 58, 61, 67, 72, 77, 79, 97, 100, 106, 108, 109, 114, 118, 119, 125, 126, 127, 131, 137, 141, 151, 151, 156, 159, 167, 168, 184, 184, 189, 191, 192, 205, 212, 220], "q = (0, 1/2, 1/2)": [20, 22, 33, 37, 38, 52, 56, 58, 60, 60, 63, 78, 88, 91, 94, 98, 99, 101, 111, 116, 119, 120, 121, 122, 127, 135, 137, 147, 149, 150, 150, 153, 164, 177, 185, 189, 189, 191, 197, 210, 215, 227], "q = (0, 0, 1)": [22, 29, 33, 37, 41, 54, 56, 60, 61, 63, 64, 80, 82, 86, 88, 89, 91, 98, 108, 111, 111, 116, 125, 131, 131, 133, 136, 137, 147, 155, 161, 162, 170, 176, 184, 186, 187, 189, 200, 203, 207, 218], "q = (1/2, 1/2, 0)": [28, 28, 36, 36, 53, 53, 58, 58, 63, 63, 69, 69, 84, 84, 87, 87, 106, 106, 112, 112, 120, 120, 125, 125, 135, 135, 139, 139, 150, 150, 153, 153, 170, 170, 184, 184, 191, 191, 202, 202, 210, 210]}, "dispersion_cm-1": {"(ζ, 0, 0)": {"ζ = 0": [0, 0, 0, 34, 40, 40, 46, 50, 55, 63, 65, 66, 68, 72, 95, 98, 100, 109, 117, 117, 118, 121, 122, 125, 129, 133, 144, 147, 148, 150, 154, 165, 169, 169, 184, 184, 187, 199, 209, 213, 215, 222], "ζ = 1/2*": [19, 36, 37, 37, 38, 52, 52, 54, 56, 59, 64, 74, 79, 86, 90, 98, 98, 108, 109, 117, 117, 121, 124, 127, 128, 137, 138, 142, 148, 151, 156, 159, 168, 168, 182, 185, 186, 190, 196, 205, 214, 215], "ζ = 1": [22, 29, 33, 37, 41, 54, 56, 60, 61, 63, 64, 80, 82, 86, 88, 89, 91, 98, 108, 111, 111, 116, 125, 131, 131, 133, 136, 137, 147, 155, 161, 162, 170, 176, 184, 186, 187, 189, 200, 203, 207, 218]}, "(0, ζ, 0)": {"ζ = 0": [0, 0, 0, 34, 40, 40, 46, 50, 55, 63, 65, 66, 68, 72, 95, 98, 100, 109, 117, 117, 118, 121, 122, 125, 129, 133, 144, 147, 148, 150, 154, 165, 169, 169, 184, 184, 187, 199, 209, 213, 215, 222], "ζ = 1/2*": [20, 27, 34, 39, 44, 54, 55, 58, 58, 59, 73, 74, 75, 81, 97, 98, 104, 107, 111, 112, 118, 122, 122, 123, 129, 134, 137, 145, 147, 148, 152, 154, 168, 173, 185, 190, 191, 193, 196, 213, 216, 220], "ζ = 1": [22, 29, 33, 37, 41, 54, 56, 60, 61, 63, 64, 80, 82, 86, 88, 89, 91, 98, 108, 111, 111, 116, 125, 131, 131, 133, 136, 137, 147, 155, 161, 162, 170, 176, 184, 186, 187, 189, 200, 203, 207, 218]}, "(0, 0, ζ)": {"ζ = 0": [0, 0, 0, 34, 40, 40, 46, 50, 55, 63, 65, 66, 68, 72, 95, 98, 100, 109, 117, 117, 118, 121, 122, 125, 129, 133, 144, 147, 148, 150, 154, 165, 169, 169, 184, 184, 187, 199, 209, 213, 215, 222], "ζ = 1/2*": [17, 24, 33, 35, 46, 47, 49, 52, 59, 60, 62, 71, 73, 79, 83, 97, 103, 105, 105, 108, 122, 123, 124, 125, 136, 137, 139, 142, 143, 151, 154, 164, 169, 171, 184, 184, 188, 195, 207, 210, 210, 219], "ζ = 1": [22, 29, 33, 37, 41, 54, 56, 60, 61, 63, 64, 80, 82, 86, 88, 89, 91, 98, 108, 111, 111, 116, 125, 131, 131, 133, 136, 137, 147, 155, 161, 162, 170, 176, 184, 186, 187, 189, 200, 203, 207, 218]}}, "density_of_states": {"bin_width_cm-1": 20, "percent_of_modes": [1, 9, 12, 8, 8, 13, 13, 10, 6, 11, 8, 1]}, "mean_frequency_cm-1": 117, "mean_frequency_by_element_cm-1": {"Ag": 82, "In": 105, "Sb": 111, "Se": 131}, "debye_temperature_of_the_mean_frequency_K": 225, "widest_gap_cm-1": 0, "zero_point_energy_meV_per_atom": 21.8, "vibrational_free_energy_meV_per_atom": {"50 K": 20, "100 K": 13, "200 K": -15, "298 K": -54, "600 K": -219, "1000 K": -498}, "vibrational_entropy_J_per_K_mol_atoms": {"50 K": 7.9, "100 K": 18.8, "200 K": 33.7, "298 K": 43.2, "600 K": 60.4, "1000 K": 73.0}, "isochoric_heat_capacity_J_per_K_mol_atoms": {"50 K": 11.6, "100 K": 19.3, "200 K": 23.2, "298 K": 24.2, "600 K": 24.7, "1000 K": 24.9}, "isochoric_specific_heat_at_298_K_J_per_g_K": 0.256, "mean_on_site_force_constant_N_per_m": {"Ag": 56, "In": 96, "Sb": 109, "Se": 93}, "rms_displacement_along_one_axis_at_298_K_Å": {"Ag": 0.163, "In": 0.149, "Sb": 0.134, "Se": 0.136}, "rms_displacement_along_one_axis_at_0_K_Å": {"Ag": 0.051, "In": 0.046, "Sb": 0.043, "Se": 0.047}, "rms_displacement_by_axis_at_298_K_Å": {"Ag": {"a": 0.156, "b": 0.182, "c": 0.15}, "In": {"a": 0.153, "b": 0.134, "c": 0.158}, "Sb": {"a": 0.127, "b": 0.143, "c": 0.131}, "Se": {"a": 0.142, "b": 0.131, "c": 0.134}}}, "structure": {"cell": {"a": 7.919, "b": 7.985, "c": 11.614}, "sites": [["Ag", "4e", 0, 0.25, 0.6177], ["In", "4a", 0, 0, 0], ["Sb", "4c", 0.25, 0.25, 0.25], ["Se", "8h", 0, 0.0028, 0.2409], ["Se", "8i", 0.235, 0.25, 0.0111]], "relaxed_in": "r²SCAN+rVV10", "starting_structure": "a calculated one from the Alexandria database"}, "ground_state": {"method": "r²SCAN+rVV10", "program": "dft", "energy_above_hull_meV_per_atom": 38, "magnetic_order": "none"}, "notes_on_the_results": {"notes": ["The zone's boundary is listed only where a wave doubles the cell. The softest mode there has 40% of its kinetic energy on Se, 36% on In and 20% on Ag, and moves the atoms mostly along b. In moves furthest.", "The spectrum has no gap wider than 6 cm⁻¹."]}, "run_times": {"this_property": ["r²SCAN+rVV10 single point, 96 runs: from 14 s (14 atoms, 128 k-points) to 5.4 min (28 atoms, 192 k-points) on 16 vCPUs (Intel Xeon), summing to 3.3 h.", "phonopy, phonon spectrum and thermal properties from given force constants (14 atoms): 2 s on 4 vCPUs (AMD EPYC).", "phonopy, phonon density of states from given force constants (14 atoms): 2 s on 4 vCPUs (AMD EPYC).", "phonopy, phonon dispersion from given force constants (14 atoms): 2 s on 4 vCPUs (AMD EPYC).", "Together these used 53 vCPU-hours."]}}